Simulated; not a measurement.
{"formula": "Ti6RuSn2", "space_group": "P-62m", "property": "relaxed structure and formation energy", "method": {"name": "r²SCAN", "program": "dft", "known_error": "On alloys and other crystals with few anions or none in our tests, it missed measured formation enthalpies by 0.05 eV per atom and volumes by 1.5% on average. Its competing phases and elements may have used any of our builds. Put on one zero, their energies agreed within 0.13 meV per atom in nine of ten, but about one magnetic run in fifty ended in another state."}, "notes": ["A learned potential took the relaxation's first steps, and DFT finished it. No distortion of lower symmetry was looked for, except any that an order of spins or orbitals brings, so the crystal may be unstable against one.", "The values with spin–orbit coupling rest on a further run, with no atom moved and the spins started along c. All the others leave it out.", "The hull is built from a list of measured and predicted phases of these elements, in the same method. Most of those were relaxed by a learned potential and then loosely by DFT, which in a few left the potential's cell as it was.", "In our tests the cohesive energies of 22 transition metals missed by 0.4 eV per atom on average, and a compound carries its elements' errors in proportion.", "The states at the Fermi level are averaged over about 0.1 eV.", "A label such as Ti1 counts that element's sites, in the structure's order.", "The formation energy is relative to ω-Ti (lower in r²SCAN than its usual form), hcp Ru and grey Sn.", "Our list of phases has no other structure of this formula, so none was compared.", "r²SCAN puts grey tin, the reference for Sn, about 0.1 eV per atom too far below white tin, the metal (against the real difference in Mehl et al., arXiv:2010.07168). So a metal's formation energy can be about 0.1 eV too high for each Sn atom, as our fit to measured intermetallics also finds, with a wide scatter. That changes its energy above the hull only where elemental Sn is a competing phase."], "caution": "Some of these results are doubtful; see the notes after them.", "values": {"formation_energy_eV_per_atom": -0.363, "energy_above_hull_meV_per_atom": 104, "cohesive_energy_eV_per_atom": 4.91, "band_gap_eV": 0.0, "states_at_fermi_level_per_eV_per_atom": 0.99, "unenhanced_sommerfeld_coefficient_mJ_per_K2_per_mol_of_atoms": 2.33, "density_g_per_cm3": 6.46, "volume_Å3_per_atom": 17.87, "magnetic_order": "antiferromagnetic", "kind_of_order_is_decided_in_this_method": true, "net_moment_μB_per_formula_unit": 0.0, "formation_energy_with_spin_orbit_eV_per_atom": -0.363, "band_gap_with_spin_orbit_eV": 0.0, "states_at_fermi_level_with_spin_orbit_per_eV_per_atom": 0.99, "dimensions_of_bonding": 3, "is_polar": false, "nearest_neighbours_Å": {"Ti–Ru": 2.51, "Ti–Sn": 2.86}, "neighbours": {"Ti1": "4 Sn at 2.86 Å, 1 Ru at 2.93 Å and 8 Ti (4 at 3.03, 2 at 3.17 and 2 at 3.20 Å)", "Ti2": "2 Ru at 2.51 Å (78° apart), 2 Sn at 2.90 Å and 10 Ti at 3.03 to 3.37 Å", "Ru": "9 Ti (6 at 2.51 and 3 at 2.93 Å) and 2 Ru at 3.17 Å", "Sn": "9 Ti (6 at 2.86 and 3 at 2.90 Å) and 2 Sn at 3.17 Å"}, "lowest_mixture_of_other_formulas": [{"formula": "Ti3Sn", "space_group": "Pm-3n", "share_of_atoms": 0.444, "formation_energy_eV_per_atom": -0.344, "structure_is_by_analogy": true}, {"formula": "Ti2Sn", "space_group": "P6_3/mmc", "share_of_atoms": 0.333, "formation_energy_eV_per_atom": -0.382, "structure_is_from": "the Materials Project"}, {"formula": "TiRu", "space_group": "Pm-3m", "share_of_atoms": 0.222, "formation_energy_eV_per_atom": -0.839, "structure_is_from": "the Materials Project"}], "energy_above_that_mixture_meV_per_atom": 104}, "structure": {"cell": {"a": 7.652, "c": 3.172}, "sites": [["Ti", "3f", 0.3825, 0, 0], ["Ti", "3g", 0.7457, 0, 0.5], ["Ru", "1a", 0, 0, 0], ["Sn", "2d", "1/3", "2/3", 0.5]], "relaxed_in": "r²SCAN", "before_relaxation": {"source": "a calculated one from the Alexandria database", "space_group": "P-62m", "cell": {"a": 7.691, "c": 3.166}, "sites": [["Ti", "3f", 0.3792, 0, 0], ["Ti", "3g", 0.7435, 0, 0.5], ["Ru", "1a", 0, 0, 0], ["Sn", "2d", "1/3", "2/3", 0.5]]}}, "notes_on_the_results": {"notes": ["Only some starts reach its moments, and DFT often gives such a metal moments that the real one lacks, so this one's may not be real."]}, "run_times": {"relaxation_and_ground_state": ["The learned potential PET-MAD, first guess at the structure, which DFT may not use (9 atoms): 11 s on 4 vCPUs (Intel Xeon).", "r²SCAN single point, 14 runs: from 18 s (9 atoms, 63 k-points, spin-polarised) to 96 s (18 atoms, 150 k-points, spin-polarised, light settings) on 4 vCPUs (Intel Xeon), summing to 9.4 min.", "r²SCAN single point, 7 runs (spin-polarised): from 26 s (18 atoms, 150 k-points, light settings) to 3.5 min (18 atoms, 512 k-points) on 16 vCPUs (Intel Xeon), summing to 8.2 min.", "r²SCAN relaxation, 4 runs (9 atoms, 300 k-points, spin-polarised): from 21 s to 29 s (both of those: 2 steps) on 16 vCPUs (Intel Xeon), summing to 1.7 min.", "r²SCAN single point with band energies (18 atoms, 512 k-points, bands at 132 k-points, spin-polarised): 3.5 min on 16 vCPUs (Intel Xeon).", "r²SCAN single point with density of states (18 atoms, 75 k-points, 600-point k-mesh for the density of states, spin-polarised): 1.8 min on 16 vCPUs (AMD EPYC).", "r²SCAN+SOC single point with density of states (18 atoms, 75 k-points, 600-point k-mesh for the density of states): 4.4 min on 16 vCPUs (Intel Xeon).", "Together these used 5.9 vCPU-hours."]}}